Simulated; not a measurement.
{"formula": "YFeIn4", "space_group": "Cmcm", "property": "relaxed structure and formation energy", "method": {"name": "r²SCAN", "program": "dft", "known_error": "On magnetic metals in our tests, it missed measured formation enthalpies by 0.08 eV per atom and volumes by 2% on average. Its competing phases and elements may have used any of our builds. Put on one zero, their energies agreed within 0.13 meV per atom in nine of ten, but about one magnetic run in fifty ended in another state."}, "notes": ["A learned potential took the relaxation's first steps, and DFT finished it. No distortion of lower symmetry was looked for, except any that an order of spins or orbitals brings, so the crystal may be unstable against one.", "The hull is built from a list of measured and predicted phases of these elements, in the same method. Most of those were relaxed by a learned potential and then loosely by DFT, which in a few left the potential's cell as it was.", "In our tests the cohesive energies of 22 transition metals missed by 0.4 eV per atom on average, and a compound carries its elements' errors in proportion.", "The states at the Fermi level are averaged over about 0.1 eV.", "A label such as In1 counts that element's sites, in the structure's order.", "The formation energy is relative to hcp Y (ferromagnetic in r²SCAN, unlike the real metal; the moments lower that metal by about 40 meV per Y atom), ferromagnetic bcc Fe and tetragonal In.", "Our list of phases has no other structure of this formula, so none was compared.", "r²SCAN puts the magnetic metals Cr, Fe and Co too low in energy beside many of their compounds, so one that has been made can seem unstable, most of all where that element is among its competing phases. In our tests, the formation energies of CoSb, Co₂P, Zr₂Co, HfCo₂, FeGe, FeSi and Cr₃Si lay about 0.1 to 0.2 eV per atom above measured ones, but those of Pt's alloys with Cr or Fe (CrPt₃, FePt, FePt₃ and Fe₃Pt) lay about as far below.", "r²SCAN can give a metal moments that are too large, or that the real one lacks, and can choose the wrong order."], "structure": {"cell": {"a": 4.347, "b": 16.634, "c": 7.51}, "sites": [["Y", "4c", 0, 0.3718, 0.25], ["Fe", "4c", 0, 0.7285, 0.25], ["In", "4a", 0, 0, 0], ["In", "4c", 0, 0.5687, 0.25], ["In", "8f", 0, 0.1842, 0.0478]], "relaxed_in": "r²SCAN", "before_relaxation": {"source": "a guess, made by putting other elements into a known structure and scaling its cell", "space_group": "Cmcm", "cell": {"a": 4.434, "b": 16.712, "c": 7.143}, "sites": [["Y", "4c", 0, 0.3821, 0.25], ["Fe", "4c", 0, 0.7267, 0.25], ["In", "4a", 0, 0, 0], ["In", "4c", 0, 0.5759, 0.25], ["In", "8f", 0, 0.1886, 0.0494]]}}, "values": {"formation_energy_eV_per_atom": -0.205, "energy_above_hull_meV_per_atom": 147, "cohesive_energy_eV_per_atom": 3.27, "band_gap_eV": 0.0, "states_at_fermi_level_per_eV_per_atom": 0.49, "unenhanced_sommerfeld_coefficient_mJ_per_K2_per_mol_of_atoms": 1.17, "density_g_per_cm3": 7.39, "volume_Å3_per_atom": 22.62, "magnetic_order": "antiferromagnetic", "kind_of_order_is_decided_in_this_method": true, "net_moment_μB_per_formula_unit": 0.0, "dimensions_of_bonding": 3, "is_polar": false, "nearest_neighbours_Å": {"Fe–In": 2.66, "In–In": 3.04, "Y–Fe": 3.22}, "neighbours": {"Y": "2 Fe at 3.22 Å and 13 In at 3.25 to 3.88 Å", "Fe": "7 In (1 at 2.66, 2 at 2.67 and 4 at 2.75 Å) and 2 Y at 3.22 Å", "In1": "6 In at 3.09 Å and 4 Y at 3.58 Å", "In2": "1 Fe at 2.66 Å, 8 In (4 at 3.09 and 4 at 3.27 Å) and 3 Y (1 at 3.28 and 2 at 3.88 Å)", "In3": "3 Fe (1 at 2.67 and 2 at 2.75 Å), 6 In at 3.04 to 3.27 Å and 3 Y (2 at 3.25 and 1 at 3.47 Å)"}, "lowest_mixture_of_other_formulas": [{"formula": "YIn3", "space_group": "Pm-3m", "share_of_atoms": 0.667, "formation_energy_eV_per_atom": -0.528, "structure_is_from": "the Materials Project"}, {"formula": "Fe", "share_of_atoms": 0.167}, {"formula": "In", "share_of_atoms": 0.167}], "energy_above_that_mixture_meV_per_atom": 147}, "run_times": {"relaxation_and_ground_state": ["The learned potential PET-OMat, first guess at the structure, which DFT may not use (12 atoms): 10 s on 4 vCPUs (AMD EPYC).", "r²SCAN single point, 4 runs (12 atoms): from 14 s (144 k-points, light settings) to 44 s (144 k-points, spin-polarised, light settings) on 4 vCPUs (AMD EPYC), summing to 1.7 min.", "r²SCAN single point, 10 runs (spin-polarised): from 13 s (12 atoms, 192 k-points, light settings) to 58 s (24 atoms, 72 k-points, light settings) on 16 vCPUs (AMD EPYC), summing to 4.9 min.", "r²SCAN relaxation, 2 runs (spin-polarised, 5 steps): 28 s (12 atoms, 160 k-points) and 42 s (24 atoms, 80 k-points) on 16 vCPUs (AMD EPYC).", "r²SCAN single point with band energies (24 atoms, 160 k-points, bands at 114 k-points, spin-polarised): 1.7 min on 16 vCPUs (AMD EPYC).", "Together these used 2.2 vCPU-hours."]}}